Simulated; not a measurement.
{"formula": "Ba7SiN6", "space_group": "Pbcn", "property": "relaxed structure and formation energy", "method": {"name": "r²SCAN", "program": "dft", "known_error": "On compounds other than oxides and halides in our tests, it missed measured formation enthalpies by 0.06 eV per atom and volumes by 1.6% on average. Its competing phases and elements may have used any of our builds. Put on one zero, their energies agreed within 0.13 meV per atom in nine of ten, but about one magnetic run in fifty ended in another state."}, "notes": ["A learned potential took the relaxation's first steps, and DFT finished it. No distortion of lower symmetry was looked for, except any that an order of spins or orbitals brings, so the crystal may be unstable against one.", "The hull is built from a list of measured and predicted phases of these elements, in the same method. Most of those were relaxed by a learned potential and then loosely by DFT, which in a few left the potential's cell as it was.", "A label such as Ba1 counts that element's sites, in the structure's order.", "The formation energy is relative to bcc Ba, diamond Si and N₂ molecules.", "Our list of phases has no other structure of this formula, so none was compared.", "The relaxed crystal is itself among the listed phases, one from the Materials Project.", "The gap in r²SCAN is typically 20 to 30% too narrow, by our tests."], "values": {"formation_energy_eV_per_atom": -0.799, "energy_above_hull_meV_per_atom": 43, "cohesive_energy_eV_per_atom": 4.2, "band_gap_eV": 1.4, "gap_is_direct": true, "least_direct_gap_eV": 1.4, "density_g_per_cm3": 5.91, "volume_Å3_per_atom": 21.52, "magnetic_order": "none", "dimensions_of_bonding": 3, "is_polar": false, "nearest_neighbours_Å": {"Si–N": 1.8, "Ba–N": 2.59}, "neighbours": {"Ba1": "4 N (2 at 2.72 and 2 at 2.92 Å) [BaN₄, with angles of 61, 65, 136 and 137°]", "Ba2 and Ba3": "5 N at 2.67 to 3.11 Å [more N from 3.71 Å]", "Ba4": "5 N (4 at 2.59 to 2.95 and 1 at 3.58 Å), 1 Si at 3.26 Å and 5 Ba at 3.52 to 3.70 Å [1 more N at 4.15 Å]", "Si": "4 N (2 at 1.80 and 2 at 1.81 Å) [SiN₄ tetrahedron]", "N1": "1 Si at 1.80 Å and 6 Ba (5 at 2.67 to 3.11 and 1 at 3.58 Å)", "N2": "1 Si at 1.81 Å and 5 Ba at 2.70 to 2.91 Å", "N3": "6 Ba at 2.59 to 2.95 Å"}, "lowest_mixture_of_other_formulas": [{"formula": "Ba12N7", "space_group": "P2/m", "share_of_atoms": 0.639, "formation_energy_eV_per_atom": -0.624, "structure_is_from": "our own calculations"}, {"formula": "BaSiN2", "space_group": "Cmce", "share_of_atoms": 0.286, "formation_energy_eV_per_atom": -1.372, "structure_is_from": "the Materials Project"}, {"formula": "BaN2", "space_group": "C2/c", "share_of_atoms": 0.076, "formation_energy_eV_per_atom": -0.68, "structure_is_from": "the Materials Project"}], "energy_above_that_mixture_meV_per_atom": 43}, "structure": {"cell": {"a": 12.306, "b": 6.896, "c": 14.204}, "sites": [["Ba", "4c", 0, 0.0739, 0.25], ["Ba", "8d", 0.0386, 0.2447, 0.5183], ["Ba", "8d", 0.2102, 0.3978, 0.1328], ["Ba", "8d", 0.2211, 0.3526, 0.8735], ["Si", "4c", 0, 0.5891, 0.25], ["N", "8d", 0.0404, 0.4391, 0.3477], ["N", "8d", 0.1117, 0.2586, 0.7132], ["N", "8d", 0.1632, 0.112, 0.0043]], "relaxed_in": "r²SCAN", "before_relaxation": {"source": "a calculated one from the Materials Project", "space_group": "Pbcn", "cell": {"a": 12.507, "b": 7.013, "c": 14.394}, "sites": [["Ba", "4c", 0, 0.0679, 0.25], ["Ba", "8d", 0.0386, 0.2441, 0.5168], ["Ba", "8d", 0.2105, 0.3959, 0.1329], ["Ba", "8d", 0.2174, 0.356, 0.8743], ["Si", "4c", 0, 0.5865, 0.25], ["N", "8d", 0.038, 0.4388, 0.3481], ["N", "8d", 0.1113, 0.2627, 0.7129], ["N", "8d", 0.1626, 0.1092, 0.0044]]}}, "notes_on_the_results": {"notes": ["Through its 4 to 5 N, each Ba shares edges with 0 to 7 Ba and 1 to 2 Si, and corners with 10 to 18 Ba (Ba–N–Ba 73 to 167°) and 0 to 1 Si. Through its 4 N, Si shares edges with 8 Ba, and corners with 6 Ba.", "No moments survive from a start with parallel spins.", "The band gap is direct, at Γ."]}, "run_times": {"relaxation_and_ground_state": ["The learned potential PET-MAD, first guess at the structure, which DFT may not use (56 atoms): 17 s on 4 vCPUs (AMD EPYC).", "r²SCAN single point, 2 runs (56 atoms): 30 s (32 k-points) and 34 s (8 k-points, spin-polarised) on 16 vCPUs (Intel Xeon).", "r²SCAN relaxation (56 atoms, 8 k-points, 7 steps): 38 s on 16 vCPUs (Intel Xeon).", "r²SCAN single point with band energies, 2 runs (56 atoms, 8 k-points): 22 s (bands at 13 k-points) and 99 s (bands at 52 k-points) on 16 vCPUs (Intel Xeon).", "Together these used 61 vCPU-minutes."]}}